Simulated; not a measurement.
{"formula": "ZnAlAsS", "space_group": "R3m", "property": "point defect", "of": {"defect": "In on Zn's site"}, "method": {"name": "r²SCAN supercell at one k-point, searched from several starting structures in PBEsol, corrected for its size, and set against HSE06's band edges", "program": "VASP 6.6.1, with our DFT code for the band edges and the permittivity, and pydefect 0.10.1 for the correction", "known_error": "Twenty donors' levels were 0.15 eV from measured ones on average, but the seven deeper than 0.1 eV were 0.4 off and the worst 1.4; formation energies were 0.5 eV off for Schottky and Frenkel pairs, nearly all in halides, and a like calculation of neutral oxygen vacancies was 0.8 eV off."}, "notes": ["Charges from +1 to −1 were calculated, in a supercell of 48 atoms whose images lie 10.4 Å apart. There, at one mean-value k-point, away from Γ, VASP relaxed eleven defect structures with PBEsol, and then, with r²SCAN, the best at each charge that the defect held. A relaxation stops, often at its first step in the second functional, once it is predicted to gain under 4 meV more in the first or 8 meV in the second, and that gain is counted. One that runs out of steps may have up to 50 meV left. The size correction (after Kumagai and Oba) uses a static permittivity of 9.5 to 9.9 by axis.", "Only the nearest neighbours are listed, so longer bonds may be left out.", "The remaining notes are on the crystal's structure and ground state.", "The gap in r²SCAN is typically 20 to 30% too narrow, by our tests."], "caution": "Some of these results are doubtful; see the notes after them.", "structure": {"cell": {"a": 3.932, "c": 19.068}, "sites": [["Zn", "3a", 0, 0, 0], ["Al", "3a", 0, 0, 0.4972], ["As", "3a", 0, 0, 0.8733], ["S", "3a", 0, 0, 0.3762]], "relaxed_in": "r²SCAN", "starting_structure": "a calculated one from the Alexandria database"}, "values": {"host_band_gap_eV": 2.27, "stable_charges": null, "transition_levels": [{"charges": "+1/0", "above_valence_band_eV": null, "below_conduction_band_eV": null}, {"charges": "0/-1", "above_valence_band_eV": null, "below_conduction_band_eV": null}], "formation_energy_with_fermi_level_at_valence_band_top_eV": {"+1": -0.44, "0": null, "-1": 3.29}, "formation_energy_with_fermi_level_in_mid_gap_eV": null, "growth_for_these_energies": {"favours_the_defect": "most", "chemical_potentials_from_elements_at_0_K_eV": {"In": 0.0, "Zn": -0.12}, "in_equilibrium_with": ["elemental In", "solid AlAs from the Materials Project", "solid ZnS from the Materials Project", "solid InAs from the Materials Project", "solid ZnAl₂S₄ from the Materials Project"]}, "unpaired_electrons": {"+1": 0, "0": 1, "-1": 0}}, "ground_state": {"method": "r²SCAN", "program": "our DFT code", "energy_above_hull_meV_per_atom": 3, "magnetic_order": "none"}, "notes_on_the_results": {"notes": ["Aligned by the mean electrostatic potential, HSE06's valence-band top lies 0.27 eV below r²SCAN's, and its conduction-band bottom 0.19 eV above r²SCAN's, whose gap is 1.81 eV with the supercell's settings. Unless it is said below, a deep level stays put while those edges move, so its depth changes by that edge's shift.", "The charges' crossing (+1/−1) lies 1.87 eV above the valence-band top.", "At a charge of +1, it has 3 S at 2.52 Å and 1 As at 2.54 Å, where Zn had 3 S at 2.41 Å and 1 As at 2.42 Å. At a charge of −1, it has 3 S at 2.77 to 2.80 Å, 1 As at 2.90 Å and 3 Al at 3.33 Å, where Zn had 3 S at 2.41 Å and 1 As at 2.42 Å, and lies 0.7 Å off the site. At a charge of 0 the defect has the localised electron. 40% of its orbital is on one In, with 38% in all on three S and 7% on one As nearby. The In's 3 bonds to S, of 2.52 Å, lengthen by 0.16 Å, and its bond to As, of 2.54 Å, lengthens by 0.14 Å. The In moves 0.22 Å relative to those neighbours.", "These energies put the crystal 3 meV per atom above its competing phases of other formulas, which is within the functional's error, so it is taken as level with them, which narrows the chemical potentials' range or fixes them.", "The following capture's numbers are only for information, and aren't settled, since the energy of one of its two charges isn't. At a charge of 0 the defect can capture a hole from the valence-band top, which frees 1.69 eV. The atoms then move, by 4.2 amu^½ Å in mass-weighted distance, and give 0.70 eV to phonons, so the emission peaks at 1.00 eV. Of that relaxation, 0.09 eV is the correction for the cell's size, mostly for the ions' polarisation beyond it. The motion and its forces are only those within the cell. By the forces that set off that motion, the phonons' mean energy is 28 meV, and so the Huang–Rhys factor is 25. That makes the band 0.33 eV wide at half its height in the cold, and 0.47 eV at 300 K. The two states' parabolas cross 0.36 eV up, which is the classical barrier to capture without light. Any error in HSE06's gap passes into these energies.", "At a charge of 0 the electron is loosely trapped. In our tests such ones came out up to 1.1 eV deeper than in HSE06, so that charge's energy and levels aren't settled. That charge may be the lowest in mid-gap, so the energy there isn't settled.", "These numbers aren't settled, and are only for information. The charges that came out stable are +1, 0 and −1. With the Fermi level at the valence-band top, the formation energy came out at 1.25 eV at a charge of 0. A localised carrier's energy is from an orbital of the distorted cell without it, and moves with its band edge from r²SCAN to HSE06. Counted from the valence-band top, the runs put the level (+1/0) at 1.69 eV and the level (0/−1) at 2.04 eV. In mid-gap the formation energy came out at 0.69 eV.", "With the Fermi level less than 0.44 eV above the valence-band top its energy is below zero, so it would form until it had pushed the Fermi level back."]}, "run_times": {"this_property": ["Our DFT code, r²SCAN single point (4 atoms, 108 k-points): 5 s on 4 vCPUs (AMD EPYC).", "Our DFT code, HSE06 single point (4 atoms, 108 k-points): 8 s on 16 vCPUs (AMD EPYC).", "Our DFT code, r²SCAN single point with band energies (4 atoms, 256 k-points, bands at 4 k-points): 6 s on 4 vCPUs (AMD EPYC).", "Our DFT code, r²SCAN DFPT Γ-point phonons, permittivity and Born charges with their ground state (4 atoms, 196 k-points, further k-points of its own for the field's response): 27 s on 4 vCPUs (AMD EPYC).", "pydefect, finite-size charge corrections, 16 runs: 2 to 4 s each on 4 vCPUs, summing to 39 s.", "Its runs, timed or not, include those on the perfect crystal, and any on an element, but not those behind its hull of competing phases."]}}